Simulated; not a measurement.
{"guest": "F", "face": "Ir(111)", "about": "F on the face and between the atoms under it. That bears on whether it gathers at the face of a growing film of Ir, or is buried in it. The face was cut from the crystal with a = 3.86 Å.", "coverage": "3 F atoms in the cell, or 5.2 on each nm². One goes under the face while the others stay on their sites.", "method": "Plane-wave PAW DFT in VASP 6.6.1, with its usual datasets at 450 eV. rev-vdW-DF2 made the structures, from the proposals of the learned potential PET-MAD. RPBE, BEEF-vdW and r²SCAN+rVV10 are single points on those, with all lengths scaled to each one's own lattice. The face is an ideal one, in a small cell with no other defect, and energies are electronic unless they say otherwise. The slab is Ir54, 11.1 Å thick with its lowest 18 atoms held, in a cell of 0.58 nm² by 24.6 Å. Its k-mesh is 3×3 for structures and 4×4 shifted for energies, which are extrapolated from a Gaussian smearing of 0.2 eV, and have a dipole correction. The slab's runs have no spin, and each state was tested for a magnet from one start in rev-vdW-DF2. Against rev-vdW-DF2's, lengths are +0.7% in RPBE, +0.6% in BEEF-vdW, -0.4% in r²SCAN+rVV10. A depth is measured from the surface that a ball of radius 4 Å traces as it rolls over the film's nuclei. An atom is on the face where that is negative, shallow down to 2.15 Å, and deep from there to 4.3 Å.", "search": "PET-MAD relaxed 64 layers on the lone atom's sites, and DFT 1 of them. The layer is the lowest whose atoms all stay apart and on the face. The atom that goes under is PET-MAD's most weakly bound, among those whose removal moves no other by over 0.9 Å, if there are any. PET-MAD relaxed 259 starts of that atom, on the face and under it, and found 20 minima that leave the other atoms on their sites. DFT relaxed the lowest few of each zone, and also started in up to three shallow holes where PET-MAD has no minimum. A zone's state is the lowest that ended there. Any structure in which whole planes of the film had slid was set aside, even if lower, since these values are for the unfaulted film. PET-MAD then tried 96 bands between near minima, and 48 pushes of the atom. A top is the highest saddle that DFT converged on the lowest route that was found between two states, and was followed down on both sides. A route may begin at any site on the face whose depth is less than −0.8 Å, since moves along the face are taken to be easier. A lower state or route may exist, and a hop this near the face needn't have the bulk's barrier. Last, as a test, each buried state with a film atom over 0.6 Å off its clean site was shaken at random, by about 0.08 Å an atom, and relaxed again. One such shake can miss an unstable state.", "known_errors": ["Our check against measurements, mostly quoted ones, had only lone atoms in pure metals, with no halogen and only two on a lattice site. It added the interstitials' zero-point energies. For the deepest H's energy against the enthalpy of solution in the bulk, in 14 cases (H), rev-vdW-DF2 was off by a mean 0.11 eV (24% of their mean size), and by 21% in the changes between them, which met our mark. The first figure is 42% in RPBE, 52% in BEEF-vdW and 23% in r²SCAN+rVV10. For the face's state against the deepest, beside the enthalpy of segregation, in 15 cases (C, S, Si and H), rev-vdW-DF2 was off by a mean 0.29 eV (23% of their mean size), and by 56% in the changes between them, which missed our mark. The first figure is 25% in RPBE, 25% in BEEF-vdW and 30% in r²SCAN+rVV10. Those on a lattice site were off by 0.70 eV (50%) and 0.75 eV (79%), against measurements that we had marked beforehand as weak.", "For the barriers against measured ones, most of which are of diffusion in the bulk and were set beside the inner hop's, in 15 cases (C, H, N and O), rev-vdW-DF2 was off by a mean 0.24 eV (18% of their mean size), and by 34% in the changes between them, which missed our mark. The first figure is 17% in RPBE, 19% in BEEF-vdW and 19% in r²SCAN+rVV10.", "In random samples, the differences between a case's states and tops moved by a mean 0.01 eV (1% of their mean size) and at most 0.10 eV, in 174 cases, with two more k-points each way in rev-vdW-DF2. Lone atoms' formation energies then moved by a mean 0.01 eV (1% of their mean size) and at most 0.14 eV, in 171 cases. The Bader charges' grid wasn't tested.", "Our DFT code, a second code with its own datasets, differed on the energies between states and tops by a mean 0.02 eV (1% of their mean size) and at most 0.14 eV, in 122 cases, and in r²SCAN+rVV10 by a mean 0.02 eV (1% of their mean size) and at most 0.15 eV, in 122 cases. It didn't repeat the formation energies.", "On lattice sites, a larger slab moved those differences in rev-vdW-DF2 by a mean 0.11 eV (13% of their mean size) and at most 0.53 eV, in 18 cases, and the formation energies by a mean 0.09 eV (5% of their mean size) and at most 0.59 eV, in 20 cases.", "Between the atoms, a larger slab moved those differences in rev-vdW-DF2 by a mean 0.08 eV (4% of their mean size) and at most 0.37 eV, in 9 cases, and the formation energies by a mean 0.05 eV (4% of their mean size) and at most 0.20 eV, in 9 cases.", "With three times the starts, on the same potential, 1 of 119 states and 1 of 15 tops were new or over 0.05 eV lower."], "states": {"on the face": {"mean_formation_energy_eV": {"from": "HF less ½ H2, in the gas", "rev-vdW-DF2": 0.26, "RPBE": 0.49, "BEEF-vdW": 0.29, "r²SCAN+rVV10": 0.2, "range": "0.29 eV, 94% of their mean size", "signs": "agree"}, "in_rev-vdW-DF2": {"depth_Å": -1.94, "height_over_the_clean_face's_outermost_atoms_Å": 1.98, "nearest_neighbours_Å": {"Ir": [1.94]}, "nearest_other_guest_Å": 2.84, "bader_charge_e": -0.49, "largest_move_of_a_film_atom_Å": 0.06, "strain_energy_of_the_film_without_its_guests_on_the_structures_mesh_eV": 0.13, "wavenumbers_cm-1": "108 147 531", "it_and_its_neighbours_Å": "F 0.00 0.00 1.98; Ir -0.03 0.04 0.04; F 1.35 2.51 1.99; F -2.84 0.05 2.00"}}, "shallow": "No minimum was found that leaves the other atoms on their sites. DFT's starts there ended 3 on the face and 2 with one of the film's atoms moved by over 1.5 Å. The lowest structure at that depth, with one of the film's atoms moved by over 1.5 Å, lies +4.42 eV from the state on the face, in rev-vdW-DF2 on the structures' mesh.", "deep": {"energy_over_that_on_the_face_eV": {"rev-vdW-DF2": 6.51, "RPBE": 6.57, "BEEF-vdW": 6.4, "r²SCAN+rVV10": 6.55, "range": "0.17 eV, 3% of their mean size", "signs": "agree"}, "in_rev-vdW-DF2": {"depth_Å": 3.42, "height_over_the_clean_face's_outermost_atoms_Å": -3.51, "nearest_neighbours_Å": {"Ir": [1.99, 2.04, 2.06, 2.06]}, "nearest_other_guest_Å": 6.47, "bader_charge_e": -0.62, "largest_move_of_a_film_atom_Å": 0.66, "strain_energy_of_the_film_without_its_guests_on_the_structures_mesh_eV": 3.31, "wavenumbers_cm-1": "418 436 521", "it_and_its_neighbours_Å": "F 0.00 0.00 -3.51; Ir -0.03 -0.02 -1.52; Ir 1.55 0.89 -4.50; Ir -1.57 0.89 -4.50; Ir -0.01 -1.80 -4.50; F -1.44 3.89 2.14; F 2.76 1.60 2.12"}}}, "barriers": {"rates": "By transition-state theory for one atom, at kT/h over the highest in free energy of the top and the two states, with no tunnelling or count of equivalent paths. Only that atom vibrates, harmonically and as in rev-vdW-DF2, with modes under 50 cm⁻¹ raised to that. At a top it has the two modes across its own motion.", "°C": [200, 300, 400], "from the face to the deep state": {"route": "PET-MAD's route has 7 saddles, of which DFT tried the highest 2.", "inward": {"barrier_eV": {"rev-vdW-DF2": 6.52, "RPBE": 6.62, "BEEF-vdW": 6.4, "r²SCAN+rVV10": 6.55, "range": "0.22 eV, 3% of their mean size"}, "rev-vdW-DF2_zero_point_change_to_the_top_eV": 0.0, "rev-vdW-DF2_prefactor_at_300_°C_per_s": "1.6e+12", "log10_rate_constant_per_s": {"rev-vdW-DF2": [-57.5, -45.3, -36.7], "RPBE": [-58.3, -46.0, -37.4], "BEEF-vdW": [-56.2, -44.3, -35.8], "r²SCAN+rVV10": [-57.9, -45.6, -37.0], "range": [2.1, 1.7, 1.6]}}, "outward": {"no_single_barrier_or_rate": "On PET-MAD the route passes a minimum 1.8 eV under this state, at a depth of 2.7 Å, from which it has to climb 1.3 eV. If it is that deep, it would hold the atom, and the top's height wouldn't give the time that this way takes.", "top_over_this_state_eV": {"rev-vdW-DF2": 0.01, "RPBE": 0.05, "BEEF-vdW": -0.01, "r²SCAN+rVV10": -0.01, "range": "0.06 eV, of values near zero"}}, "top_in_rev-vdW-DF2": {"depth_Å": 3.42, "height_over_the_clean_face's_outermost_atoms_Å": -3.37, "nearest_neighbours_Å": {"Ir": [2.02, 2.07, 2.09, 2.11]}, "nearest_other_guest_Å": 6.08, "bader_charge_e": -0.63, "largest_move_of_a_film_atom_Å": 0.86, "strain_energy_of_the_film_without_its_guests_on_the_structures_mesh_eV": 3.99, "wavenumbers_cm-1": "384 407", "it_and_its_neighbours_Å": "F 0.00 0.00 -3.37; Ir 0.26 -0.14 -1.37; Ir -1.53 0.85 -4.48; Ir 1.54 0.85 -4.50; Ir 0.01 -1.79 -4.48; F 2.32 -2.35 2.10; F 2.45 1.21 2.06"}, "minima_on_its_two_sides_in_rev-vdW-DF2": {"outer": {"is": "with one of the film's atoms moved by over 1.5 Å", "depth_Å": 2.05, "eV_against_the_top_on_the_structures_mesh": -2.02}, "inner": {"is": "with a further guest on another site", "depth_Å": 3.41, "eV_against_the_top_on_the_structures_mesh": -0.08}}}}, "doubts": ["Some of these results are doubtful; see the notes after them."], "notes_on_the_results": {"doubts": ["The state on the face isn't the lowest that was found. A structure with a further guest on another site lies 0.04 eV lower, in rev-vdW-DF2 on the structures' mesh, and such structures weren't sought for themselves.", "The deep state isn't the lowest that was found. A structure with one of the film's atoms moved by over 1.5 Å lies 2.09 eV lower, in rev-vdW-DF2 on the structures' mesh, and such structures weren't sought for themselves.", "The top before the deep state is mainly a motion of other atoms than the one that goes in, so its prefactors are rough."]}, "run_times": ["rev-vdW-DF2 single points on a crystal at several volumes in VASP (1 atoms): 359 s on 16 vCPUs (AMD EPYC).", "RPBE single points on a crystal at several volumes in VASP (1 atoms): 35 s on 16 vCPUs (AMD EPYC).", "BEEF-vdW single points on a crystal at several volumes in VASP (1 atoms): 226 s on 16 vCPUs (Intel Xeon).", "r²SCAN+rVV10 single points on a crystal at several volumes in VASP (1 atoms): 80 s on 16 vCPUs (AMD EPYC).", "a search with the learned potential PET-MAD, 8 runs (54 to 57 atoms): 13 to 7,245 s each on 16 vCPUs (AMD EPYC, Intel Xeon).", "rev-vdW-DF2 relaxation of a slab in VASP, with the learned potential PET-MAD choosing the steps, 19 runs (54 to 57 atoms): 594 to 6,536 s each on 16 vCPUs (AMD EPYC, Intel Xeon).", "rev-vdW-DF2 single point on a slab in VASP, with Bader's charges by critic2, 6 runs (54 to 57 atoms): 440 to 793 s each on 16 vCPUs (AMD EPYC, Intel Xeon).", "RPBE, BEEF-vdW and r²SCAN+rVV10 single points on a slab in VASP, 4 runs (54 to 57 atoms): 1,886 to 2,869 s each on 16 vCPUs (AMD EPYC, Intel Xeon).", "rev-vdW-DF2 test for spin in VASP (54 atoms): 1,408 s on 16 vCPUs (AMD EPYC).", "rev-vdW-DF2 test for spin, force constants of a guest, and single point without it in VASP, 3 runs (57 atoms): 2,302 to 2,940 s each on 16 vCPUs (AMD EPYC, Intel Xeon).", "rev-vdW-DF2 search for a saddle in VASP, with the learned potential PET-MAD choosing the steps, 2 runs (57 atoms): 1,606 to 5,044 s each on 16 vCPUs (Intel Xeon).", "rev-vdW-DF2 relaxations from a saddle's two sides in VASP, with the learned potential PET-MAD choosing the steps (57 atoms): 5,595 s on 16 vCPUs (AMD EPYC).", "rev-vdW-DF2 band between two minima in VASP, with the learned potential PET-MAD choosing the steps (57 atoms): 8,148 s on 32 vCPUs (AMD EPYC).", "rev-vdW-DF2 relaxation of a molecule, and its single points in four functionals, in VASP, 2 runs (2 atoms): 132 to 278 s each on 16 vCPUs (AMD EPYC, Intel Xeon)."]}